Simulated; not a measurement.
{"formula": "NaNO2", "space_group": "Imm2", "property": "the optical frequencies, with the atoms that move in each", "method": {"name": "lattice dynamics at Γ, starting from the crystal as relaxed in PBE0", "program": "our DFT code", "run_in": "PBE0", "as_run": ["Our DFT code calculated the vibrations at Γ by perturbation theory in PBE0, for the relaxed crystal."], "in_general": "The harmonic frequencies at the zone centre of the primitive cell are calculated in the ground state's own method and magnetic order, for a metal or an insulator. They leave out the longitudinal shift, anharmonicity and the rest of the zone, so they can't show that a crystal is stable. Against 15 or more crystals' measurements, r²SCAN's and HSE06's highest frequency was typically 2 or 3% off, more if soft. Our DFT code gives the force constants, or VASP the forces on displaced atoms, from which our own scripts take them. The scripts impose the crystal's symmetry and the acoustic sum rule, and find the modes."}, "notes": ["Our DFT code calculated the vibrations at Γ by perturbation theory in PBE0, for the relaxed crystal."], "structure": {"cell": {"a": 3.592, "b": 5.401, "c": 5.566}, "sites": [["Na", "2a", 0, 0, 0], ["N", "2a", 0, 0, 0.4642], ["O", "4d", 0, 0.1939, 0.5846]], "relaxed_in": "PBE0", "starting_structure": "a measured one from the Crystallography Open Database"}, "values": {"lowest_optical_vibration_at_Γ_in_cm⁻¹": 123, "highest_vibration_at_Γ_without_the_longitudinal_shift_in_cm⁻¹": 1429}, "notes_on_the_results": {"notes": ["Optical vibrations at Γ in cm⁻¹, each with the element that has the largest share of its kinetic energy: 123 (100% O), 144 (65% Na), 164 (50% O), 184 (67% O), 198 (67% Na), 259 (59% N), 861 (81% O), 1335 (64% N), 1429 (51% N). In a polar crystal these are the transverse frequencies.", "Each element's frequency in cm⁻¹, if one of its atoms moved in every primitive cell, all in step, with the other atoms held, as a root mean square over sites and directions: Na 144, N 890 and O 623. That leaves out the forces between an atom and its own copies, the nearest 3.6 Å away, so an atom that moved alone could be far faster. The root mean square of all the frequencies at Γ, with the three acoustic ones as zero, is 630 cm⁻¹."]}, "run_times": {"this_calculation": ["Our DFT code, PBE0 DFPT Γ-point phonons with their ground state (4 atoms, 192 k-points): 3.4 min on 16 vCPUs (Intel Xeon)."]}}